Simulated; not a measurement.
{"material": "amorphous SiO₂/largely crystalline HfO₂ with an oxide layer of 75% Ce and 25% Dy", "family": "dipole layers between amorphous silica and largely crystalline hafnia", "design": {"dopant": "Ce", "codopant": "Dy", "share": 25}, "added_cations_1e14_per_cm2": {"Ce": 5.44, "Dy": 1.81}, "method": "Learned potentials made this structure. NEP89 quenched the two films, and PET-MAD relaxed them, and then, with every mass set to 25 u, melted the middle of the stack at 5000 K, held it at 3200 K for 4.5 ps, cooled it to 1400 K in 9 ps and then to 100 K, and relaxed it. r²SCAN in our DFT code at 500 eV (PAW, Γ point, dipole correction) then relaxed it for up to 12 steps, towards 0.12 eV/Å. Atoms tagged 0 stayed where the potentials put them, and those tagged 2 moved as one body. The undoped stacks' and crystalline oxides' values were calculated beforehand in our DFT code, with the same PAW files. A threshold shift is the vacuum step of a blank, which is the same stack with a layer of HfO₂, less this stack's. The learned potential is poor for open 4f shells, so it melted Y in place of Dy, and only the DFT relaxation tells the two apart. There Dy is trivalent, with its 4f electrons held in the core, so their levels are left out of the gap.", "check_against_measurements": "This method missed its check: for six elements, differences between mean shifts were 0.32 V off, where 0.25 was allowed and predicting no change gives 0.44. That supports a large change's direction, and not its size. The other quantities are unchecked. No measured shift was compared for Ce. Measured with Dy alone, in other stacks: about −0.25 V from a 1 nm cap, of which an unknown share reached the interface (Van Elshocht et al., Journal of Vacuum Science and Technology B 27, 209, 2009).", "limits": "There is no silicon channel, gate metal or fixed charge, and the layer was put at the interface by hand. The potentials have no explicit long-range electrostatics. PET-MAD's energies favour large dipoles more than r²SCAN's do, so it probably exaggerates differences between layers. The slab's free faces can set its gap. The melt's height is fixed by an assumed volume for each oxide, which the added thickness mostly repeats.", "note": "This is one small glass. Its step scatters from glass to glass by 0.6 to 1.2 V, depending on the layer, so only the mean of many is a prediction. A state's shares are as our DFT code divides it among the atoms, and another division would give other shares.", "caution": "Some of these results are doubtful; see the notes after them.", "zero_of_the_shifts": "The blank only adds HfO₂ to HfO₂, which should shift nothing, yet its vacuum step lies 0.26 ± 0.05 V from that of the stack with no layer, for an unknown cause. So the zero of these shifts is unsure by about that much, and those from the blank were mostly more negative than the measured ones.", "threshold_shift_of_all_cells_V": {"mean": -0.391, "standard_error": 0.057, "cells": 126, "mean_from_the_stack_with_no_layer": -0.13}, "r2SCAN": {"vacuum_step_hafnia_less_silica_eV": -1.328, "slab_gap_eV": 1.351, "highest_filled_state_shares": {"O": 0.93, "Si": 0.02, "Hf": 0.0, "Ce": 0.04, "Dy": 0.0}, "lowest_empty_state_shares": {"O": 0.05, "Si": 0.0, "Hf": 0.0, "Ce": 0.95, "Dy": 0.0}, "threshold_shift_V": -0.231, "largest_force_left_eV_per_angstrom": 0.194, "dopants": {"Ce": {"effective_coordination_number": 5.04, "oxygen_bond_angstrom": 2.237, "share_of_its_oxygens_on_Si": 0.65, "share_of_its_oxygens_on_Hf": 0.27}, "Dy": {"effective_coordination_number": 6.79, "oxygen_bond_angstrom": 2.349, "share_of_its_oxygens_on_Si": 0.38, "share_of_its_oxygens_on_Hf": 0.62}}, "Si_O_Si_bridges": 38, "oxygens_on_one_Si": 20, "O_O_bonds": 0}, "structure_from_the_learned_potentials": {"cell_angstrom": [10.5, 10.5, 30.0], "elements": "O O Si O O O O Si Si O O Si O O O Si O O Si Si Si O O Si O O O Si O O Si Si O O O O O Si Si O O O Si Si O O Si O O Si O O O O O O O O O Si O Si Si O O O O Si Si O O Si O Hf O Hf O Hf Hf O O Hf Hf O O O O Hf O O O O O O O Hf O Hf O Hf O Hf O O Hf O O Hf O O O Hf O Hf O O O O O Hf O O O Hf O O O O Hf Hf O Hf Hf Hf O O O Hf O O O O O Hf Ce Ce Dy O O O O O Ce O O O O O O O O Ce Ce O Ce Dy O", "tags": "01110100010100111001001000001100110001001010111011101010000110101111011111221112112122221122211211111212211122222222111112111212122112122221122211111111111111111111111", "positions_angstrom": [[2.293, 9.936, 7.456], [8.015, 0.502, 9.871], [6.682, 7.355, 12.568], [2.728, 5.727, 11.05], [10.026, 10.475, 7.661], [1.094, 8.991, 12.551], [7.614, 9.796, 6.352], [3.198, 8.731, 6.862], [0.568, 2.601, 8.929], [2.178, 0.665, 11.789], [9.346, 1.275, 5.564], [2.475, 1.783, 12.972], [1.461, 1.271, 8.937], [9.196, 4.045, 5.696], [7.485, 1.206, 14.672], [6.616, 5.773, 10.04], [5.698, 0.64, 11.08], [6.15, 9.936, 8.508], [1.002, 10.329, 8.355], [8.853, 1.35, 13.771], [3.392, 6.002, 7.738], [3.493, 7.612, 8.014], [9.678, 10.465, 13.934], [0.441, 7.893, 6.061], [5.853, 1.203, 6.546], [0.282, 7.858, 7.703], [1.754, 5.787, 7.804], [6.083, 5.442, 7.003], [7.118, 7.005, 10.992], [3.992, 3.258, 10.898], [0.398, 6.431, 8.513], [9.341, 2.633, 6.485], [5.193, 5.384, 10.767], [1.691, 3.18, 12.635], [2.081, 8.043, 5.789], [0.166, 2.857, 7.387], [4.703, 9.292, 6.38], [3.75, 4.737, 10.31], [6.062, 10.117, 6.891], [10.09, 9.16, 5.48], [6.344, 3.35, 13.877], [6.029, 2.026, 9.007], [4.278, 1.324, 16.842], [9.2, 10.286, 6.256], [1.181, 9.474, 9.797], [1.345, 3.817, 9.613], [1.088, 10.088, 11.301], [9.614, 5.577, 7.918], [10.119, 0.217, 11.36], [6.543, 2.495, 15.24], [9.78, 2.442, 9.992], [6.267, 6.156, 8.446], [9.554, 5.197, 12.798], [4.55, 5.86, 6.536], [1.836, 1.492, 14.455], [10.116, 6.56, 5.549], [7.469, 5.895, 6.23], [5.995, 3.833, 7.007], [8.076, 2.392, 7.464], [6.417, 0.553, 9.652], [6.817, 8.962, 12.797], [9.087, 5.544, 6.341], [9.056, 1.255, 10.815], [3.85, 4.76, 8.707], [4.612, 9.719, 18.969], [7.361, 4.375, 10.406], [9.815, 5.668, 15.322], [0.121, 9.127, 13.93], [6.465, 2.39, 7.489], [8.276, 1.682, 12.218], [0.267, 6.508, 10.083], [9.15, 6.276, 13.946], [6.418, 4.834, 20.844], [7.973, 0.634, 20.362], [4.62, 0.515, 22.51], [8.112, 1.777, 24.089], [5.942, 8.429, 16.784], [1.035, 6.03, 20.427], [4.164, 8.547, 15.958], [6.358, 2.928, 24.518], [5.132, 6.944, 12.821], [6.382, 8.653, 18.685], [9.858, 4.362, 22.987], [4.151, 9.284, 14.022], [4.619, 5.765, 22.505], [9.865, 0.486, 24.464], [1.108, 0.52, 22.506], [4.614, 7.024, 24.087], [0.607, 2.419, 19.705], [2.99, 7.867, 17.442], [9.868, 8.178, 24.516], [8.115, 8.493, 22.703], [4.617, 8.492, 22.698], [6.284, 1.953, 20.407], [5.207, 1.568, 18.161], [4.613, 1.777, 24.09], [9.838, 10.123, 20.784], [4.533, 5.574, 20.401], [6.405, 9.834, 20.82], [6.526, 3.211, 18.67], [0.844, 4.991, 18.68], [1.11, 1.777, 24.088], [7.838, 7.398, 19.252], [1.109, 3.244, 22.697], [1.111, 7.028, 24.083], [3.022, 1.7, 19.992], [1.849, 4.944, 16.223], [9.855, 3.449, 18.57], [6.368, 0.486, 24.461], [4.612, 3.239, 22.695], [2.861, 5.735, 24.449], [9.865, 9.614, 22.99], [8.108, 5.77, 22.506], [2.86, 4.358, 22.984], [8.109, 3.243, 22.699], [1.103, 5.768, 22.503], [4.729, 4.269, 18.837], [2.783, 4.484, 20.794], [9.824, 7.156, 20.666], [9.749, 8.578, 19.131], [2.815, 9.801, 20.85], [2.862, 8.175, 24.515], [0.177, 2.667, 16.933], [4.695, 0.701, 20.302], [9.848, 4.588, 20.824], [6.363, 5.735, 24.462], [2.914, 6.908, 20.737], [6.362, 8.177, 24.52], [3.131, 8.336, 19.386], [6.368, 9.61, 22.992], [8.12, 0.519, 22.508], [1.23, 0.653, 20.301], [8.235, 5.79, 20.384], [6.361, 4.362, 22.989], [8.102, 4.621, 18.714], [9.86, 2.929, 24.516], [2.862, 0.486, 24.457], [8.114, 7.025, 24.091], [2.861, 2.926, 24.514], [7.561, 6.539, 13.679], [8.384, 2.111, 19.056], [1.114, 8.494, 22.693], [9.858, 5.736, 24.459], [2.865, 9.61, 22.99], [1.022, 6.904, 16.629], [3.04, 7.127, 13.002], [2.574, 3.47, 18.725], [0.865, 10.226, 18.578], [9.842, 7.889, 17.287], [3.148, 7.058, 15.071], [5.02, 7.244, 19.412], [9.641, 2.626, 14.26], [5.931, 3.207, 11.708], [4.108, 1.779, 13.046], [2.958, 2.241, 16.974], [1.16, 7.667, 19.144], [5.207, 1.554, 15.522], [3.533, 10.394, 16.577], [1.022, 9.162, 15.274], [1.526, 5.791, 13.371], [6.906, 3.166, 16.648], [5.539, 0.093, 13.259], [0.644, 4.823, 11.43], [9.756, 7.788, 13.852], [0.773, 3.844, 14.863], [1.332, 0.645, 16.429], [8.067, 9.89, 18.776]]}, "structure_after_r2SCAN": {"cell_angstrom": [10.5, 10.5, 30.0], "elements": "O O Si O O O O Si Si O O Si O O O Si O O Si Si Si O O Si O O O Si O O Si Si O O O O O Si Si O O O Si Si O O Si O O Si O O O O O O O O O Si O Si Si O O O O Si Si O O Si O Hf O Hf O Hf Hf O O Hf Hf O O O O Hf O O O O O O O Hf O Hf O Hf O Hf O O Hf O O Hf O O O Hf O Hf O O O O O Hf O O O Hf O O O O Hf Hf O Hf Hf Hf O O O Hf O O O O O Hf Ce Ce Dy O O O O O Ce O O O O O O O O Ce Ce O Ce Dy O", "tags": "01110100010100111001001000001100110001001010111011101010000110101111011111221112112122221122211211111212211122222222111112111212122112122221122211111111111111111111111", "positions_angstrom": [[2.293, 9.936, 7.456], [8.022, 0.561, 9.884], [6.543, 7.312, 12.487], [2.664, 5.627, 11.063], [10.026, 10.475, 7.661], [0.856, 8.84, 12.426], [7.614, 9.796, 6.352], [3.198, 8.731, 6.862], [0.568, 2.601, 8.929], [2.233, 0.425, 11.639], [9.346, 1.275, 5.564], [2.373, 1.61, 12.789], [1.461, 1.271, 8.937], [9.196, 4.045, 5.696], [7.228, 1.109, 14.531], [6.561, 5.707, 10.019], [5.71, 0.605, 11.064], [6.15, 9.936, 8.508], [1.002, 10.329, 8.355], [8.694, 1.157, 13.779], [3.392, 6.002, 7.738], [3.493, 7.612, 8.014], [9.312, 10.148, 13.782], [0.441, 7.893, 6.061], [5.853, 1.203, 6.546], [0.282, 7.858, 7.703], [1.754, 5.787, 7.804], [6.083, 5.442, 7.003], [7.054, 6.95, 10.948], [3.907, 3.16, 10.805], [0.398, 6.431, 8.513], [9.341, 2.633, 6.485], [5.152, 5.267, 10.766], [1.553, 2.99, 12.451], [2.081, 8.043, 5.789], [0.166, 2.857, 7.387], [4.703, 9.292, 6.38], [3.679, 4.663, 10.295], [6.062, 10.117, 6.891], [10.09, 9.16, 5.48], [6.117, 3.254, 13.723], [6.029, 2.026, 9.007], [3.755, 1.404, 16.498], [9.2, 10.286, 6.256], [1.081, 9.4, 9.73], [1.379, 3.812, 9.563], [1.006, 9.974, 11.234], [9.614, 5.577, 7.918], [10.147, 0.296, 11.344], [6.22, 2.365, 15.073], [9.785, 2.508, 10.011], [6.267, 6.156, 8.446], [9.337, 4.872, 12.782], [4.55, 5.86, 6.536], [1.666, 1.218, 14.177], [10.116, 6.56, 5.549], [7.469, 5.895, 6.23], [5.995, 3.833, 7.007], [8.076, 2.392, 7.464], [6.431, 0.55, 9.639], [6.752, 8.903, 12.766], [9.087, 5.544, 6.341], [9.06, 1.314, 10.834], [3.85, 4.76, 8.707], [3.956, 9.815, 18.647], [7.314, 4.302, 10.319], [9.484, 5.418, 15.263], [-0.127, 8.908, 13.789], [6.465, 2.39, 7.489], [8.315, 1.744, 12.244], [0.264, 6.487, 10.088], [8.904, 6.011, 13.854], [5.752, 4.893, 20.48], [7.315, 0.733, 20.034], [3.95, 0.612, 22.157], [7.442, 1.874, 23.736], [5.341, 8.647, 16.487], [0.388, 6.161, 20.11], [3.543, 8.627, 15.774], [5.688, 3.025, 24.164], [4.956, 7.056, 12.612], [5.749, 8.791, 18.415], [9.188, 4.46, 22.633], [3.696, 9.258, 13.815], [3.949, 5.862, 22.151], [9.194, 0.583, 24.11], [0.438, 0.617, 22.152], [3.944, 7.121, 23.733], [-0.157, 2.518, 19.69], [2.385, 7.841, 17.194], [9.197, 8.275, 24.162], [7.445, 8.59, 22.349], [3.946, 8.589, 22.344], [5.621, 2.051, 20.113], [4.584, 1.68, 17.877], [3.942, 1.874, 23.736], [9.172, 10.182, 20.448], [3.865, 5.641, 20.038], [5.742, 9.932, 20.453], [5.896, 3.325, 18.423], [0.144, 5.177, 18.361], [0.439, 1.874, 23.734], [7.191, 7.517, 18.913], [0.438, 3.341, 22.343], [0.441, 7.125, 23.729], [2.307, 1.753, 19.399], [1.552, 4.99, 16.214], [9.243, 3.542, 18.44], [5.698, 0.584, 24.107], [3.941, 3.336, 22.341], [2.191, 5.832, 24.095], [9.194, 9.712, 22.636], [7.437, 5.867, 22.152], [2.19, 4.455, 22.63], [7.439, 3.34, 22.345], [0.433, 5.865, 22.149], [4.084, 4.37, 18.463], [2.106, 4.569, 20.392], [9.16, 7.26, 20.329], [9.082, 8.692, 18.805], [2.176, 9.936, 20.516], [2.192, 8.272, 24.161], [-0.011, 2.794, 17.012], [3.987, 0.835, 19.923], [9.174, 4.702, 20.474], [5.692, 5.832, 24.109], [2.269, 7.001, 20.436], [5.692, 8.274, 24.166], [2.515, 8.427, 19.103], [5.697, 9.707, 22.638], [7.45, 0.616, 22.154], [0.554, 0.748, 19.95], [7.56, 5.913, 20.041], [5.69, 4.459, 22.635], [7.475, 4.73, 18.411], [9.189, 3.026, 24.162], [2.192, 0.583, 24.103], [7.443, 7.122, 23.737], [2.19, 3.024, 24.161], [7.343, 6.382, 13.573], [7.74, 2.218, 18.774], [0.444, 8.592, 22.339], [9.188, 5.833, 24.105], [2.195, 9.708, 22.636], [0.4, 6.882, 16.523], [2.842, 7.035, 12.904], [1.902, 3.622, 18.179], [0.155, 10.346, 18.217], [9.206, 7.946, 16.968], [3.097, 6.896, 14.869], [4.396, 7.35, 19.131], [9.676, 2.094, 14.597], [5.858, 3.093, 11.585], [4.011, 1.68, 12.893], [2.539, 2.465, 16.371], [0.519, 7.817, 18.853], [4.897, 1.385, 15.308], [2.927, 10.508, 16.379], [0.784, 9.01, 15.118], [1.324, 5.525, 13.349], [6.467, 3.124, 16.442], [5.28, -0.114, 13.182], [0.497, 4.703, 11.357], [9.647, 7.477, 13.748], [0.725, 3.794, 14.751], [0.765, 0.711, 16.124], [7.424, 10.018, 18.426]]}, "notes_on_the_results": {"known_limit": "Where our DFT code holds a lanthanide's 4f shell in the core, it uses pslibrary's PAW files with an added f projector. That projector was set by agreement with VASP, so a repeat in VASP isn't wholly independent. "}, "run_times": ["melt and quench of 2 cells with the learned potential PET-MAD, 64 runs (167 atoms): 2,269 to 6,037 s each on 4 vCPUs (AMD EPYC, Intel Xeon).", "r²SCAN relaxation in our DFT code, 127 runs (167 atoms): 453 to 4,989 s each on 16 vCPUs (AMD EPYC, Intel Xeon).", "HSE06 single point in our DFT code, 4 runs (167 atoms): 740 to 1,771 s each on 16 vCPUs (Intel Xeon).", "r²SCAN relaxation in our DFT code, with no result as it passed its time limit: 21,604 s on 16 vCPUs (Intel Xeon)."]}